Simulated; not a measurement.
{"formula": "Li2BeSiO4", "space_group": "Pc", "property": "Pockels effect", "method": {"name": "r²SCAN perturbation theory for χ⁽²⁾, the Raman tensors, the Born charges and the vibrations at Γ, in a clamped cell at 0 K and at low optical frequency", "program": "The DFT code, with our own scripts for combining those by Veithen, Gonze and Ghosez's formula", "known_error": "In our tests on ten bulk crystals with gaps over 1.5 eV in r²SCAN, a main entry was typically 16% from the measured one and 0.6 to 1.3 times it, but three or four times off against films of AlN and GaN, and other entries were rougher."}, "notes": ["r is in Voigt's notation, with x along a, y along b and z normal to both. Symmetry gives the entries that aren't listed, and all change sign in the inverted crystal.", "Each largest value is over all polarisations of the light and directions of the field. The field's sense, which isn't given, is the one that makes r positive, and its parts' signs follow that.", "A field E changes the refractive index n by −n³rE/2.", "The electrons' and the ions' parts are given for the six largest entries only.", "The remaining notes are on the crystal's structure and ground state.", "The gap in r²SCAN is typically 20 to 30% too narrow, by our tests."], "values": {"largest_r_pm_per_V": 1.3, "largest_n3r_pm_per_V": 5.75, "largest_n3r_over_the_permittivity_along_the_field_pm_per_V": 0.87, "of_the_largest_r": {"light_polarised": "at θ = 86° from z and φ = 180° from x", "field": "at θ = 88° from z and φ = 180° from x", "electrons_part_pm_per_V": 0.28, "ions_part_pm_per_V": 1.02, "clamped_permittivity_along_the_field": 6.64, "vibrations_that_give_most": [{"frequency_cm-1": 390, "part_pm_per_V": 0.48, "kinetic_energy": "84% on Li and 13% on O"}, {"frequency_cm-1": 895, "part_pm_per_V": 0.19, "kinetic_energy": "61% on O and 38% on Si"}]}, "r_pm_per_V": {"r11": 1.29, "r31": -0.59, "r21": -0.46, "r53": -0.39, "r62": -0.38, "r51": -0.15, "r23": 0.1, "r13": -0.1, "r42": 0.09, "r33": -0.02}, "electrons_parts_pm_per_V": {"r11": 0.27, "r31": 0.0, "r21": 0.01, "r53": 0.0, "r62": 0.01, "r51": -0.08}, "ions_parts_pm_per_V": {"r11": 1.03, "r31": -0.58, "r21": -0.47, "r53": -0.38, "r62": -0.39, "r51": -0.06}, "refractive_indices_for_light_polarised": {"at θ = 4° from z and φ = 0° from x": 1.624, "along b": 1.635, "at θ = 86° from z and φ = 180° from x": 1.64}}, "measured": ["Measured: refractive index 1.628 (at 589 nm, middle principal value).", "Measured: refractive index 1.638 (liberite, at 589 nm, greatest principal value).", "Measured: refractive index 1.6332 (liberite, at 589 nm, middle principal value)."], "structure": {"cell": {"a": 4.691, "b": 4.933, "c": 7.675, "beta": 127.68}, "sites": [["Li", "2a", 0, 0.1649, 0], ["Li", "2a", 0.2525, 0.3243, 0.7523], ["Be", "2a", 0.5118, 0.1792, 0.5012], ["Si", "2a", 0.7609, 0.3209, 0.2501], ["O", "2a", 0.1371, 0.3006, 0.2805], ["O", "2a", 0.4536, 0.1423, 0.0341], ["O", "2a", 0.6398, 0.361, 0.7197], ["O", "2a", 0.8272, 0.1995, 0.4697]], "relaxed_in": "r²SCAN", "starting_structure": "a calculated one from the Materials Project"}, "ground_state": {"method": "r²SCAN", "program": "dft", "energy_above_hull_meV_per_atom": 0, "magnetic_order": "none"}, "notes_on_the_results": {"notes": ["The electrons' response keeps r²SCAN's own gap, which is about 6.9 eV on its k-mesh, though a mesh can miss the band edges. The cell is clamped, as above its acoustic resonances, so the part that a piezoelectric strain adds is left out.", "The product n³r is largest for about the same light and field as r.", "The ratio of n³r to the clamped permittivity along the field is largest for about the same light and field as r."]}, "run_times": {"this_property": ["r²SCAN DFPT Raman tensors and χ⁽²⁾ with their ground state (16 atoms, 32 k-points, 60-point k-mesh for the density and further k-points of its own for the field's response): 26 s on 16 vCPUs (AMD EPYC).", "r²SCAN DFPT Γ-point phonons, permittivity and Born charges with their ground state (16 atoms, 72 k-points, further k-points of its own for the field's response): 86 s on 4 vCPUs (AMD EPYC).", "Together these used 13 vCPU-minutes."]}}